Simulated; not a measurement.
{"reaction": "SbCl2 → SbCl + Cl", "what": "Loss of Cl from antimony dichloride as a radical, in the gas", "about": "Each species is calculated as one uncharged molecule in vacuum, in its lowest form found, whatever its form in a real solid, liquid or vapour. Molecules are chosen to fill series, and some have never been made.", "series": ["Loss of Cl from MCl2 as a radical, in the gas", "Loss of X from SbX2 as a radical, in the gas", "Loss of Cl from SbClₙ as a radical, in the gas"], "method": {"program": "The DFT code, in Gaussian basis sets, with all electrons and scalar relativity (X2C).", "structures": "Shapes, conformers and spins were searched with the learned potential OrbMol-v2. The lowest few of each spin were then relaxed in PBE0-D3(BJ), which also gave the harmonic vibrations. That used x2c-TZVPPall on C and H, and the energies' basis on other atoms.", "energies": "Single points on those structures, each with a search for lower electronic states, in x2c-TZVPPall (quadruple zeta from K on) with added diffuse functions, and with no counterpoise correction. Open shells are unrestricted, and so is a singlet where that lowers it. Each species has the spin that is lowest in ωB97M-V, which is the main method. ωB97M(2) is a double hybrid.", "CCSD(T)": "On restricted Hartree–Fock orbitals, in x2c-TZVPPall, plus MP2's change on going to x2c-QZVPPall with added diffuse functions. Hf to Hg instead have cc-pwCVTZ-PP and cc-pwCVQZ-PP, with core potentials. The valence is correlated, with any shells just under it, and the rest is frozen. It isn't extrapolated to a complete basis.", "thermal_terms": "An ideal gas at 1 bar, of rigid rotors with PBE0-D3(BJ)'s unscaled harmonic vibrations. The entropy of modes under about 100 cm⁻¹ is damped by Grimme's formula. Only one conformer counts, so entropies and free energies of floppy molecules are rough. All the methods share these terms, and the spin–orbit shift.", "charges_and_bond_orders": "Intrinsic charges and spin populations come from the DFT code's own form of intrinsic atomic orbitals, and bond orders are Wiberg–Mayer indices in similar orbitals.", "spin_orbit_coupling": "Its shift is that of self-consistent two-component PBE0, in a triple-zeta basis with spin–orbit core potentials on heavy atoms. A light degenerate radical has its first-order lowering instead, and a free F, Cl or Br atom has its hydride's shift plus that lowering (an atom's from the DFT code's built-in PBE atom)."}, "check_against_measurements": "On 36 measured main-group bond enthalpies (nearly all to H, halogens or alkyls, and none of them to Ga or In), ωB97M-V is off by a mean of 10 kJ/mol (3.1%), and passes the marks that were set beforehand. Its changes between like molecules are 18% off, and 40 of the 40 clear ones have the right sign. The other methods' mean errors are PBE0-D3(BJ) 4.7% on 39, r²SCAN-D4 5.4% on 39, ωB97M(2) 3.3%, CCSD(T) 3.3% on 38. Cases that the two ωB97M functionals were probably fitted to don't count for those.", "check_of_the_search": "Of 139 random reactions that were searched again, with 2.5 times the effort and other random starts, 0 of 263 species and 2 of 32 saddles came out over 4 kJ/mol lower. The largest fall in a barrier was 41 kJ/mol (13%). The reaction enthalpies moved by a mean of 0.1 kJ/mol (0.04%). That leaves out 1 whose repeat hadn't ended.", "products_less_reactants": {"enthalpy_at_298_K_kJ_per_mol": {"ωB97M-V": 316.4, "PBE0-D3(BJ)": 318.6, "r²SCAN-D4": 320.9, "ωB97M(2)": 313.1, "CCSD(T)": 303.1}, "agreement": "The 5 values agree on its sign. They span 18 kJ/mol, or 6% of ωB97M-V's.", "its_parts_kJ_per_mol": {"ωB97M-V electronic energy": 324.0, "spin–orbit shift": -7.7, "PBE0-D3(BJ) zero-point energy": -3.0, "heating to 298 K": 3.1}, "PBE0-D3(BJ)_entropy_at_298_K_J_per_mol_K": 106, "ωB97M-V_Gibbs_energy_at_1_bar_kJ_per_mol": {"298 K": 285, "500 K": 263, "700 K": 240}, "D3(BJ)_dispersion's_part_of_PBE0's_value_kJ_per_mol": 5.2}, "the_broken_bond_in_PBE0-D3(BJ)": {"ligand": "Cl", "distances_Å": {"Sb–Cl": 2.337}, "bond_order": 0.94, "relaxed_force_constant_N_per_m": 220, "ligand's_intrinsic_charge_e": -0.35, "ligand's_Bader_charge_e": -0.54, "electronic_energy_to_part_the_unrelaxed_fragments_kJ_per_mol": 326, "their_relaxation_afterwards_kJ_per_mol": {"the rest": 0, "the ligand": 0}}, "ceilings_on_the_rate": {"method": "A rough ceiling, as no path was searched: the equilibrium constant, times the rate at which the two products would rejoin if every collision of hard spheres 5 Å across did so, and at most kT/h. A barrier to rejoining, a change of spin or the need to line up makes the real rate lower, perhaps by powers of ten. It's the forward rate alone, in the high-pressure limit, so a small molecule at a reactor's pressure can be far slower, and a surface far faster. The rates aren't checked against measurements, and an error of 10 kJ/mol changes one 8-fold at 300 °C. The methods share their entropies, whose error can be tenfold too, and isn't in the spread.", "200 °C": {"log10_of_the_rate_per_s": {"ωB97M-V": -19.5, "PBE0-D3(BJ)": -19.7, "r²SCAN-D4": -20.0, "ωB97M(2)": -19.1, "CCSD(T)": -18.0}, "spread_across_methods_in_powers_of_ten": 2.0, "in_ωB97M-V": {"set_by": "the products' parting", "ΔH_kJ_per_mol": 318, "log10_of_the_prefactor_of_exp(−ΔH/RT)_per_s": 15.6}}, "300 °C": {"log10_of_the_rate_per_s": {"ωB97M-V": -13.4, "PBE0-D3(BJ)": -13.6, "r²SCAN-D4": -13.8, "ωB97M(2)": -13.1, "CCSD(T)": -12.2}, "spread_across_methods_in_powers_of_ten": 1.6, "in_ωB97M-V": {"set_by": "the products' parting", "ΔH_kJ_per_mol": 319, "log10_of_the_prefactor_of_exp(−ΔH/RT)_per_s": 15.7}}, "400 °C": {"log10_of_the_rate_per_s": {"ωB97M-V": -9.1, "PBE0-D3(BJ)": -9.2, "r²SCAN-D4": -9.4, "ωB97M(2)": -8.8, "CCSD(T)": -8.0}, "spread_across_methods_in_powers_of_ten": 1.4, "in_ωB97M-V": {"set_by": "the products' parting", "ΔH_kJ_per_mol": 319, "log10_of_the_prefactor_of_exp(−ΔH/RT)_per_s": 15.7}}}, "species": [{"species": "SbCl2", "name": "antimony dichloride", "formula": "Cl2Sb", "spin": "doublet", "⟨S²⟩_in_ωB97M-V": 0.754, "starts_relaxed": {"by the learned potential": 8, "by DFT, until clearly higher": 3}, "in_PBE0-D3(BJ)": {"bonds_to_the_centre": [{"ligand": "Cl", "count": 2, "distances_Å": {"Sb–Cl": 2.336}, "bond_order": 0.94, "relaxed_force_constant_N_per_m": 220, "ligand's_intrinsic_charge_e": -0.35}], "angles_degrees": {"Cl–Sb–Cl": [98]}, "centre's_charge_e": {"intrinsic": 0.7, "Bader": 1.08}, "centre's_intrinsic_spin_population": 0.9, "dipole_moment_D": 2.43, "highest_filled_level_eV": -6.36, "orbital_gap_eV": 3.0, "zero_point_energy_kJ_per_mol": 5.2, "entropy_at_298_K_J_per_mol_K": 310, "strongest_harmonic_infrared_bands_[cm⁻¹,km/mol]": [[126, 2], [361, 79], [379, 32]], "atoms_Å": "Sb 0.000 0.000 0.000; Cl 1.176 -1.853 0.801; Cl -2.117 -0.566 0.812"}}, {"species": "SbCl", "name": "antimony monochloride", "formula": "ClSb", "spin": "triplet", "⟨S²⟩_in_ωB97M-V": 2.005, "spins_tried": ["singlet", "triplet"], "starts_relaxed": {"by the learned potential": 18, "by DFT, until clearly higher": 2}, "in_PBE0-D3(BJ)": {"bonds_to_the_centre": [{"ligand": "Cl", "count": 1, "distances_Å": {"Sb–Cl": 2.338}, "bond_order": 1.02, "relaxed_force_constant_N_per_m": 224, "ligand's_intrinsic_charge_e": -0.34}], "centre's_charge_e": {"intrinsic": 0.34, "Bader": 0.55}, "centre's_intrinsic_spin_population": 1.9, "dipole_moment_D": 2.01, "highest_filled_level_eV": -6.41, "orbital_gap_eV": 3.42, "zero_point_energy_kJ_per_mol": 2.2, "entropy_at_298_K_J_per_mol_K": 251, "strongest_harmonic_infrared_bands_[cm⁻¹,km/mol]": [[372, 48]], "atoms_Å": "Sb 0.000 0.000 0.000; Cl 1.480 -0.531 -1.730"}}, {"species": "Cl", "name": "chlorine atom", "formula": "Cl", "smiles": "[Cl]", "spin": "doublet", "⟨S²⟩_in_ωB97M-V": 0.752}], "run_times": ["search over shapes, conformers and spins, with the learned potential OrbMol-v2, 2 runs (2 to 3 atoms): 14 to 16 s each on 4 vCPUs (AMD EPYC).", "PBE0-D3(BJ) relaxations and vibrations, in the DFT code, 3 runs (1 to 3 atoms): 5 to 115 s each on 4 vCPUs (AMD EPYC, Intel Xeon).", "single points in four functionals, with PBE0's charges and bond orders, in the DFT code, 3 runs (1 to 3 atoms): 7 to 29 s each on 4 vCPUs (AMD EPYC, Intel Xeon).", "PBE0 single points without and with spin–orbit coupling, in the DFT code, 3 runs (2 to 3 atoms): 3 to 18 s each on 4 vCPUs (AMD EPYC).", "CCSD(T) in a triple-zeta basis, and MP2 in a quadruple-zeta one, in the DFT code (3 atoms): 17 s on 8 vCPUs (AMD EPYC).", "CCSD(T) in a triple-zeta basis, and MP2 in a quadruple-zeta one, in the DFT code, 2 runs (1 to 2 atoms): 4 to 15 s each on 4 vCPUs (AMD EPYC).", "PBE0-D3(BJ) single points of the two unrelaxed fragments, in the DFT code (2 atoms): 7 s on 4 vCPUs (AMD EPYC)."]}